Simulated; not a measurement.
{"formula": "K2Sb2Te3Se", "space_group": "P1", "property": "Mössbauer parameters", "of": {"nucleus": "121Sb"}, "method": {"name": "r²SCAN+rVV10", "program": "dft", "known_error": "In our tests its isomer shifts missed 16 measured ones by 0.5 mm/s on average, and its quadrupole couplings missed 83 measured ones of various elements, three of them Sb's, by 10% in the median."}, "notes": ["The parameters are for atoms at rest. Velocities are for the γ ray of 37.13 keV. The coupling is eQVzz, for the ground level's tabulated quadrupole moment Q of −543 mb (Stone, IAEA, INDC(NDS)-0833, 2021). A site's number counts its element's sites in the structure's order.", "The isomer shift is against InSb, from the density at the nucleus by a straight line that is fitted to the measured shifts of 16 sites. In our tests that line put InSb itself at +0.47 mm/s, and not at zero. How well it ranks similar crystals hasn't been tested.", "Spin–orbit coupling is left out, which can move the gradients at and beside Sb and Te. In our tests it moved some heavy elements' by next to nothing, and Bi's in Bi₂Se₃ by over half.", "Where the asymmetry is near 1, the signs and Vzz's axis say little.", "The remaining notes are on the crystal's structure and ground state.", "Without spin–orbit coupling, a narrow gap in r²SCAN+rVV10 of a compound of Sb, Te, Hg or Tl can be too wide as well as too narrow."], "structure": {"cell": {"a": 6.662, "b": 6.865, "c": 7.618, "alpha": 111.6, "beta": 108.96, "gamma": 94.54}, "sites": [["K", "1a", 0, 0, 0], ["K", "1a", 0.3126, 0.7107, 0.5327], ["Sb", "1a", 0.5529, 0.4219, 0.9956], ["Sb", "1a", 0.7282, 0.2583, 0.4848], ["Te", "1a", 0.323, 0.2049, 0.5198], ["Te", "1a", 0.7833, 0.6578, 0.4645], ["Te", "1a", 0.9569, 0.4758, 0.9525], ["Se", "1a", 0.5167, 0.0634, 0.0286]], "relaxed_in": "r²SCAN+rVV10", "starting_structure": "a calculated one from the Open Quantum Materials Database"}, "values": {"sites": {"Sb1": {"isomer_shift_mm_per_s": -4.6, "quadrupole_coupling_mm_per_s": 6.97, "Vzz_1e21_V_per_m2": -15.9, "asymmetry": 0.68, "Vzz_axis": "at 46° to its shortest bond (to Se)"}, "Sb2": {"isomer_shift_mm_per_s": -4.66, "quadrupole_coupling_mm_per_s": 6.91, "Vzz_1e21_V_per_m2": -15.8, "asymmetry": 0.95, "Vzz_axis": "at 51° to its shortest bond (to Te)"}}, "mean_isomer_shift_mm_per_s": -4.63}, "ground_state": {"method": "r²SCAN+rVV10", "program": "dft", "energy_above_hull_meV_per_atom": 27, "magnetic_order": "none"}, "notes_on_the_results": {"notes": ["By Löwdin's projections, Sb1's valence shell holds 1.85 s and 2.71 p electrons, of which the p orbital along the axis of Vzz holds 1.00 electrons, and the two across it 0.85 each on average; Sb2's valence shell holds 1.86 s and 2.75 p electrons, of which the p orbital along the axis of Vzz holds 1.03 electrons, and the two across it 0.86 each on average. These counts move charge from anions to cations, so they compare only between sites with like neighbours, and to about 0.03 electron. In our tests an imbalance of under 0.2 electron followed the gradient poorly. In a few test crystals an s electron was worth about −19 mm/s of shift, and a p electron +1."]}, "run_times": {"this_property": ["r²SCAN+rVV10 single point with electric field gradients (8 atoms, 150 k-points): 12 s on 16 vCPUs (AMD EPYC).", "r²SCAN+rVV10 single point (8 atoms, 150 k-points): 26 s on 16 vCPUs (Intel Xeon).", "Together these used 10 vCPU-minutes."]}}